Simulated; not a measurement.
{"formula": "PdAg2Au4", "space_group": "Cmmm", "property": "orbital make-up of the electronic states", "method": {"name": "r²SCAN, with Löwdin's projections of the states", "program": "our DFT code", "known_error": "In our tests on 61 crystals, our DFT code and VASP agreed within 0.05 eV on a centre and 1 point on a share nine times in ten, but another choice of orbitals often changes a share by 10 to 60% of itself, and typically moves a centre by 0.1 eV, or by 0.3 for an early metal's d and 0.7 for a metal's p."}, "notes": ["Our DFT code projects the states on free atoms' orbitals, made orthogonal by Löwdin's method, and our own script averages over energy, so counts and shares are approximate.", "A shell's centre is the mean energy of the middle 80% of its filled states, over all its element's atoms, and its marks are the means around their 10% and 90% points. Its count includes its share of the bonds, so a formally empty shell has one too.", "Energies are from the Fermi level, and states are counted down to −12 eV. A shell may have gaps between its marks, so its centre is a mean and needn't be a level. Weight in a distant band can pull a mark far out, and the centre too.", "Densities of states are of both spins, and are converged to about 5%, except beside narrow peaks and in dips. Those at the Fermi level are averaged over about 0.1 eV, so beside a steep edge they take in its tail.", "These states are calculated without spin–orbit coupling, which would split Au 5d."], "caution": "Some of these results are doubtful; see the notes after them.", "values": {"filled_shells": {"Pd 4d": {"electrons_per_atom": 9.4, "centre_eV": -2.11, "lower_mark_eV": -4.8, "upper_mark_eV": -0.7}, "Ag 4d": {"electrons_per_atom": 9.9, "centre_eV": -4.6, "lower_mark_eV": -6.0, "upper_mark_eV": -3.1}, "Au 5d": {"electrons_per_atom": 9.8, "centre_eV": -4.24, "lower_mark_eV": -6.2, "upper_mark_eV": -2.2}}, "states_at_the_fermi_level_per_eV_per_atom": 0.32, "mean_states_per_eV_per_atom_in_ranges_from_the_fermi_level": {"−1.5 to 0 eV": 0.67, "−0.3 to 0 eV": 0.33, "0 to 0.3 eV": 0.29, "0 to 1.5 eV": 0.27}, "shares_at_the_fermi_level_percent": {"Pd 4d": 27, "Au 5d": 17, "Ag 4d": 3, "the rest": 54}, "states_at_the_fermi_level_per_eV_per_atom_of_its_element": {"Pd 4d": 0.6, "Ag 4d": 0.035, "Au 5d": 0.095}}, "structure": {"cell": {"a": 2.884, "b": 29.534, "c": 2.85}, "sites": [["Pd", "2a", 0, 0, 0], ["Ag", "4j", 0, 0.2906, 0.5], ["Au", "4i", 0, 0.1387, 0], ["Au", "4j", 0, 0.4334, 0.5]], "relaxed_in": "r²SCAN", "starting_structure": "a calculated one from the Alexandria database"}, "ground_state": {"method": "r²SCAN", "program": "our DFT code", "energy_above_hull_meV_per_atom": 68, "magnetic_order": "none"}, "notes_on_the_results": {"notes": ["Within 1.5 eV of the Fermi level the density of states, per eV and atom and averaged over about 0.1 eV, is highest (1.13) at −0.90 eV. Within 1.5 eV of the Fermi level it is lowest (0.24) at +0.90 eV.", "The rest of the states lies in shells that aren't named, such as most elements' outer s, or in no orbital, as between the atoms. At the Fermi level it is so large that the named shells are a poor description. Most metals' empty p shells aren't projected on, so their neighbours' counts and shares take in part of that weight."]}, "run_times": {"this_property": ["Our DFT code, r²SCAN single point with density of states (7 atoms, 12×12×12 k-mesh, 23×23×23 k-mesh for the density of states): 73 s on 16 vCPUs (AMD EPYC)."]}}